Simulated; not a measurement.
{"formula": "ScVO4", "space_group": "I4_1/a", "property": "point defect", "of": {"defect": "interstitial O"}, "method": {"name": "HSE06 supercell at one k-point, with the atoms held where r²SCAN left them after a search in PBEsol, and corrected for its size", "program": "VASP 6.6.1, with our DFT code for the band gap and the permittivities, and pydefect 0.10.1 for the correction", "known_error": "This sort of defect wasn't checked systematically, but donors' levels deeper than 0.1 eV were 0.3 eV from measured ones on average, and anion vacancies' 0.5 eV."}, "notes": ["Charges from +2 to −2 were calculated, in a supercell of 96 atoms whose images lie 9.7 Å apart. There, at one mean-value k-point, away from Γ, VASP relaxed 16 defect structures with PBEsol, and then, with r²SCAN, the best at each charge that the defect held. A relaxation stops, often at its first step in the second functional, once it is predicted to gain under 4 meV more in the first or 8 meV in the second, and that gain is counted. One that runs out of steps may have up to 50 meV left. The size correction (after Kumagai and Oba) uses a static permittivity of 16 to 25 by axis.", "VASP then ran HSE06 on six of the defect's structures and on the perfect cell, with the atoms held. Those are the states that were stable in r²SCAN or might become so, and the hybrid hasn't tested any other charge. The valence-band top is the perfect cell's highest level, moved by r²SCAN's step from its k-point to the true top, and the gap of 4.0 eV is HSE06's by our DFT code.", "Each charge's spin was chosen in PBEsol, at a k-point that splits degenerate levels, so a higher one may be the true one. Only its likeliest places were calculated, so a lower one may have been missed. Only the nearest neighbours are listed, so longer bonds may be left out.", "The remaining notes are on the crystal's structure and ground state.", "In our tests on thirteen oxides of pentavalent V, the gap in r²SCAN was from 13% narrower than the measured one to 30% wider, and more often wider."], "caution": "Some of these results are doubtful; see the notes after them.", "values": {"host_band_gap_eV": 3.98, "stable_charges": [2, 1, 0, -2], "transition_levels": [{"charges": "+2/+1", "above_valence_band_eV": 1.01, "below_conduction_band_eV": 2.96}, {"charges": "+1/0", "above_valence_band_eV": 1.23, "below_conduction_band_eV": 2.75}, {"charges": "0/-2", "above_valence_band_eV": 2.79, "below_conduction_band_eV": 1.19}]}, "structure": {"origin_choice": 2, "cell": {"a": 4.851, "c": 10.621}, "sites": [["Sc", "4a", 0, 0.25, 0.125], ["V", "4b", 0, 0.25, 0.625], ["O", "16f", 0.1617, 0.0111, 0.2928]], "relaxed_in": "r²SCAN", "starting_structure": "a calculated one from the Open Quantum Materials Database"}, "ground_state": {"method": "r²SCAN", "program": "our DFT code", "energy_above_hull_meV_per_atom": 24, "magnetic_order": "none"}, "notes_on_the_results": {"notes": ["As the Fermi level rises through the gap, the defect's charge goes from +2 to +1, then 0, then −2. (+2/+1) lies 1.01 eV above the valence-band top and 2.96 eV below the conduction-band bottom. (+1/0) lies 1.23 eV above the valence-band top and 2.75 eV below the conduction-band bottom. (0/−2) lies 2.79 eV above the valence-band top and 1.19 eV below the conduction-band bottom. It takes more than one electron at once (negative U), and there the charge −1 lies 0.49 eV higher.", "Counting from the valence-band top, the study from r²SCAN's energies, in the same gap, has (+2/+1) at 0.79 eV; (+1/0) at 1.23 eV; (0/−2) at 2.56 eV.", "At a charge of −2, it has 2 V at 1.92 to 1.97 Å, 1 Sc at 2.15 Å and 3 O at 2.22 to 2.29 Å. At a charge of 0, it has 1 O at 1.45 Å, and one O atom has moved 0.8 Å away from it. At a charge of +1, with one unpaired electron and 71% of the atoms' spin on two O, it has 1 O at 1.34 Å, and one O atom has moved 0.8 Å away from it. At a charge of +2, it has 2 O at 1.39 to 1.55 Å.", "At a charge of +2, HSE06 leaves a force of 1.4 eV/Å, net of any in the perfect cell, on an atom, so that state might gain up to some tenths of an eV by relaxing.", "The charge +1 is stable by only 0.11 eV, which is within this method's error, so it may not be stable at all. In such a compound of V, HSE06's gap may be too wide as well as too narrow, and the levels' depths err with it.", "The remaining notes are on the crystal's structure and ground state.", "The crystal lies 24 meV per atom above another structure of this formula, a measured one (COD 4501809) in space group I4_1/amd."]}, "run_times": {"this_property": ["Our DFT code, r²SCAN single point (12 atoms, 75 k-points): 4 s on 4 vCPUs (AMD EPYC).", "Our DFT code, HSE06 single point with band energies (12 atoms, 75 k-points, bands at 1 k-point): 24 s on 16 vCPUs (AMD EPYC).", "Our DFT code, r²SCAN single point with band energies (12 atoms, 147 k-points, bands at 4 k-points): 6 s on 4 vCPUs (AMD EPYC).", "Our DFT code, r²SCAN DFPT Γ-point phonons, permittivity and Born charges with their ground state (12 atoms, 128 k-points, further k-points of its own for the field's response): 15 s on 16 vCPUs (AMD EPYC).", "pydefect, finite-size charge corrections, 27 runs: 2 to 5 s each on 4 vCPUs, summing to 79 s.", "Its runs, timed or not, include those on the perfect crystal, and the semilocal search for the defect's structures."]}}